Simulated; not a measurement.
{"subject": "A step of wet etching: the Si–O bond of Si–OH at a corner of the cage Si₄O₆, whose other corners bear H, attacked in water by HF with H₃O⁺, with 3 further water molecules", "context": "The cluster is a free molecule that stands for one site of SiO₂, with no lattice to hold it. The etchant is met in acidified HF. Clusters and etchants are crossed systematically, so this needn't be a workable etch, and one step's rate isn't a film's etch rate.", "cluster_smiles": "O1[SiH]2O[SiH]3O[SiH]1O[Si:1]([OH:2])(O2)O3", "etchant_smiles": "[FH:3].[OH3+]", "numbered_atoms": "1 is the centre, 2 leaves it, and 3 or an atom like it attacks. Protons on N, O, S and halogens are free to move, so the names are of the starting forms.", "total_charge": 1, "method": {"search": "A learned potential (OrbMol-v2), with a correction for the solvent that we fitted to DFT, searched at random for the complexes, intermediates and saddles, with protons passing directly or by way of the other molecules. It kept only paths on which the named etchant breaks the named bond, though a water may bind the centre too, and which leave the cluster's other bonds whole. So an attack by another of the molecules, on another bond or on a capping group may be faster. Most of that search ran on a quicker network that we taught to copy the potential, which then refined the lowest. All structures are closed shells, so no path by way of radicals, or of the solid's own electrons and holes, was searched.", "structures_and_vibrations": "B3LYP-D4 in PySCF, in a C-PCM continuum of water with SMD's radii (but at least 2 Å for metals), then converged the lowest candidates, followed each saddle downhill to both its ends by relaxations in short steps, and gave the vibrations, by differences of its forces. Its basis is def2-SVP on H to F, and def2-TZVP on heavier atoms without the main groups' f functions, with diffuse functions on N, chalcogens and halogens. Every structure, vibration and energy here is from DFT or beyond. ", "energies": "Final energies are single points by PySCF, in the def2-TZVPD basis with density fitting, in SMD's continuum of water at 25 °C, with SMD18's radii for Br and I and at least 2 Å for each metal. Elements past Kr have def2's scalar-relativistic core potentials, and there is no other relativity, no spin–orbit coupling and no counterpoise correction. The second continuum is C-PCM, with 1.2 times the van der Waals radii (1.32 Å for H, and at least 2.4 Å for metals) and no surface tensions. The values in a vacuum are on the same structures. There most ions with two or more negative charges don't bind their last electrons, which only the basis holds in. CCSD(T) is a composite estimate of its basis limit in a vacuum, with ωB97M-V's solvation energy added: Hartree–Fock in quadruple zeta, MP2's correlation extrapolated from triple and quadruple zeta (both by PySCF), and Psi4's DLPNO-CCSD(T) less its local MP2 in triple zeta, with its normal cut-offs, but for a tight one on pairs and looser ones on triples. The bases are jun-cc-pV(n+d)Z for H, B to F and Al to Cl, cc-pwCVnZ for the d block, and aug-cc-pwCVnZ less its highest diffuse shell for the heavier p block, with core potentials from Cu on. The d block's outer cores and the heavier p block's d shells are correlated, and other cores are frozen. On 14 small reactions of ours, the local approximation was 0.014 eV (0.6% of their mean size) from canonical CCSD(T) on average, and at most 0.04 eV (3%), and bound every complex a little too weakly.", "charges_and_bond_orders": "Charges, Wiberg's bond orders (both in intrinsic atomic orbitals) and frontier levels are ωB97M-V's in SMD. Atoms are numbered by their lines in that point's own structure, and angles are in degrees.", "free_energies": "A free energy adds to each method's energy the zero-point and thermal terms of a rigid rotor and harmonic oscillator, with Grimme's free-rotor entropy for soft modes, at 1 mol/L. Each state is the lowest arrangement that was found for it, with no symmetry number or entropy of conformers, so values are for one bond. Changes of conformer and of hydrogen bonds, the moves of protons away from an intermediate's centre or within the reactants' and products' complexes, and a metal's uptake of water are all taken to be fast.", "barriers_and_rates": "The barrier is the largest rise in free energy along the path, from the separate reactants, their complex, or any intermediate that is reached before that rise's top. B3LYP-D4, with estimated thermal terms, judges which minima off the path are so reached. But where such a minimum seemed deep enough to raise the barrier, and its way in lay within about 30 kJ/mol of that top, ωB97M-V at 25 °C settles it for all methods. Every method's barrier is along the path that is lowest by ωB97M-V, which needn't be its own lowest. Rates are Eyring's, with no tunnelling or recrossing. The continuum is that of pure water at 25 °C at every temperature, which is a rough stand-in for a hot or concentrated bath, and its own entropy is counted in the energy. Bringing molecules together costs a gas's entropy here, so a barrier from the separate reactants probably grows too fast with temperature, by roughly 15 kJ/mol in 100 K, and these rates give no reliable activation energy."}, "known_errors": "These calculations missed their check against measurements, in every method. On 31 measured rates of molecules in water, ωB97M-V's barriers are 13 kJ/mol (17%) off on average, which is over a hundredfold in rate. It orders 49 of 53 clearly different pairs of molecules' rates rightly, but its differences are about as far off as the measured ones are large. Against 19 etch rates of Si, Ge and their compounds, each taken as one site's barrier, it's 27 kJ/mol (30%) off, and orders only 16 of 21 clear pairs rightly, so it doesn't predict selectivities. Its 22 activation energies are 30 kJ/mol (51%) too low on average. No molecule tested an oxidation, fluoride's attack on Si, or any bond of Si or Ge but Si–O, and nothing tested HfO₂, ZrO₂, a low-k film or any III–V compound but AlN. For Si–O bonds, ωB97M-V's barriers are 13 kJ/mol (19%) too high on average for four methylsiloxanes with H₃O⁺ and OH⁻, but 30 (30%) too low against six etch rates of silica. In our own tests, three new searches in place of the one, with an earlier and less thorough way of following them up, moved 102 barriers by 4 kJ/mol (6%) on average, 13 of them by over 10, and by at most 26. Converging and vibrating the structures again in a triple-zeta basis on every atom moved 21 smaller cases' barriers by 1.2 kJ/mol (1.4%) on average, and by at most 4. The forces leave out the grid's response. Adding it, on a finer grid, moved 34 structures' free energies by 0.3 kJ/mol on average (0.4% of a typical barrier), and by at most 3.", "separate_reactants": {"about": "The zero of every level is the cluster alone at 1 mol/L, and the etchant together with its waters at 1 mol/L, each in the continuum. That leaves out the coming together of HF and H₃O⁺ from a dilute bath, whose free energy is +21 kJ/mol by ωB97M-V at 1 mol/L, from three waters round each.", "cluster": {"centre": "Si2", "centre's_charge": 1.95, "centre's_neighbours": [{"atoms": "Si2–O1", "group": "OH, which leaves", "length_ang": 1.6, "bond_order": 0.84, "charge": -0.88, "hydrogen_bonds_accepted": 0}, {"atoms": "Si2–O3", "group": "O(Si)", "length_ang": 1.649, "bond_order": 0.7, "charge": -1.01, "hydrogen_bonds_accepted": 0, "angle_from_the_leaving_atom": 110}, {"atoms": "Si2–O10", "group": "O(Si)", "length_ang": 1.654, "bond_order": 0.69, "charge": -1.02, "hydrogen_bonds_accepted": 0, "angle_from_the_leaving_atom": 115}, {"atoms": "Si2–O11", "group": "O(Si)", "length_ang": 1.654, "bond_order": 0.69, "charge": -1.02, "hydrogen_bonds_accepted": 0, "angle_from_the_leaving_atom": 115}], "highest_filled_eV": -12.014, "lowest_empty_eV": 0.717}, "etchant_with_its_waters": {"molecules": "HF + H₃O⁺ + 3 H₂O", "highest_filled_eV": -12.274, "imaginary_modes_counted_as_real_per_cm": ["30i"]}}, "mechanism": "associative: the centre takes a new group, and the bond breaks afterwards", "lowest_path_found": [{"point": "the reactants' complex", "molecules": "Si₄H₄O₇ + F⁻ + 2 H₃O⁺ + 2 H₂O", "free_energy_at_25_C_kJ_per_mol": {"ωB97M-V": 34.1, "PBE0-D3(BJ)": 28.3, "r²SCAN-D4": 29.5, "LC-ωPBE-D3(BJ)": 34.0}, "energy_without_thermal_terms_by_ωB97M-V_kJ_per_mol": -37.8, "centre": "Si8", "centre's_charge": 1.93, "centre's_neighbours": [{"atoms": "Si8–O9", "group": "OH, which leaves", "length_ang": 1.587, "bond_order": 0.89, "charge": -0.9, "hydrogen_bonds_accepted": 0}, {"atoms": "Si8–O7", "group": "O(Si)", "length_ang": 1.672, "bond_order": 0.66, "charge": -1.0, "hydrogen_bonds_accepted": 1, "angle_from_the_leaving_atom": 114}, {"atoms": "Si8–O10", "group": "O(Si)", "length_ang": 1.644, "bond_order": 0.71, "charge": -1.01, "hydrogen_bonds_accepted": 0, "angle_from_the_leaving_atom": 113}, {"atoms": "Si8–O11", "group": "O(Si)", "length_ang": 1.664, "bond_order": 0.67, "charge": -1.0, "hydrogen_bonds_accepted": 1, "angle_from_the_leaving_atom": 115}], "imaginary_modes_counted_as_real_per_cm": ["12i"]}, {"point": "saddle 1", "what": "Between the two ends of its descents, Si8–F12 forms.", "unstable_mode_per_cm": "156i", "that_mode_mostly_changes": ["Si8–F12"], "free_energy_at_25_C_kJ_per_mol": {"ωB97M-V": 50.2, "PBE0-D3(BJ)": 51.8, "r²SCAN-D4": 46.1, "LC-ωPBE-D3(BJ)": 52.2, "ωB97M-V in C-PCM": 67.0}, "energy_without_thermal_terms_by_ωB97M-V_kJ_per_mol": -20.1, "centre": "Si8", "centre's_charge": 1.9, "centre's_neighbours": [{"atoms": "Si8–O9", "group": "OH, which leaves", "length_ang": 1.622, "bond_order": 0.81, "charge": -0.88, "hydrogen_bonds_accepted": 0}, {"atoms": "Si8–O7", "group": "O(Si)", "length_ang": 1.701, "bond_order": 0.62, "charge": -1.02, "hydrogen_bonds_accepted": 0, "angle_from_the_leaving_atom": 98}, {"atoms": "Si8–O10", "group": "O(Si)", "length_ang": 1.667, "bond_order": 0.66, "charge": -1.01, "hydrogen_bonds_accepted": 0, "angle_from_the_leaving_atom": 123}, {"atoms": "Si8–O11", "group": "O(Si)", "length_ang": 1.668, "bond_order": 0.67, "charge": -1.01, "hydrogen_bonds_accepted": 0, "angle_from_the_leaving_atom": 123}, {"atoms": "Si8–F12", "group": "F", "length_ang": 2.203, "bond_order": 0.21, "charge": -0.58, "hydrogen_bonds_accepted": 2, "angle_from_the_leaving_atom": 80}]}, {"point": "intermediate 1", "what": "an adduct", "molecules": "Si₄H₄O₇F⁻ + 2 H₃O⁺ + 2 H₂O", "free_energy_at_25_C_kJ_per_mol": {"ωB97M-V": 37.4, "PBE0-D3(BJ)": 40.9, "r²SCAN-D4": 36.6, "LC-ωPBE-D3(BJ)": 43.7, "ωB97M-V in C-PCM": 59.2}, "energy_without_thermal_terms_by_ωB97M-V_kJ_per_mol": -44.8, "centre": "Si8", "centre's_charge": 1.91, "centre's_neighbours": [{"atoms": "Si8–O9", "group": "OH, which leaves", "length_ang": 1.688, "bond_order": 0.69, "charge": -0.83, "hydrogen_bonds_accepted": 1}, {"atoms": "Si8–O7", "group": "O(Si)", "length_ang": 1.774, "bond_order": 0.55, "charge": -1.04, "hydrogen_bonds_accepted": 0, "angle_from_the_leaving_atom": 88}, {"atoms": "Si8–O10", "group": "O(Si)", "length_ang": 1.689, "bond_order": 0.65, "charge": -1.01, "hydrogen_bonds_accepted": 0, "angle_from_the_leaving_atom": 129}, {"atoms": "Si8–O11", "group": "O(Si)", "length_ang": 1.724, "bond_order": 0.59, "charge": -0.99, "hydrogen_bonds_accepted": 1, "angle_from_the_leaving_atom": 123}, {"atoms": "Si8–F12", "group": "F", "length_ang": 1.711, "bond_order": 0.49, "charge": -0.61, "hydrogen_bonds_accepted": 1, "angle_from_the_leaving_atom": 86}]}, {"point": "saddle 2", "what": "Between the two ends of its descents, H24 moves from O14 to O9.", "unstable_mode_per_cm": "387i", "that_mode_mostly_changes": ["O14–H24", "O9–H24"], "free_energy_at_25_C_kJ_per_mol": {"ωB97M-V": 34.6, "PBE0-D3(BJ)": 36.6, "r²SCAN-D4": 30.7, "LC-ωPBE-D3(BJ)": 38.2, "ωB97M-V in C-PCM": 48.0}, "energy_without_thermal_terms_by_ωB97M-V_kJ_per_mol": -33.8, "note": "By ωB97M-V, with the thermal terms, it lies under a neighbouring minimum, and so is no barrier from that side.", "centre": "Si8", "centre's_charge": 1.92, "centre's_neighbours": [{"atoms": "Si8–O9", "group": "OH₂, which leaves", "length_ang": 1.731, "bond_order": 0.6, "charge": -0.73, "hydrogen_bonds_accepted": 0}, {"atoms": "Si8–O7", "group": "O(Si)", "length_ang": 1.686, "bond_order": 0.66, "charge": -1.01, "hydrogen_bonds_accepted": 0, "angle_from_the_leaving_atom": 132}, {"atoms": "Si8–O10", "group": "O(Si)", "length_ang": 1.752, "bond_order": 0.57, "charge": -1.04, "hydrogen_bonds_accepted": 0, "angle_from_the_leaving_atom": 86}, {"atoms": "Si8–O11", "group": "O(Si)", "length_ang": 1.707, "bond_order": 0.61, "charge": -0.99, "hydrogen_bonds_accepted": 1, "angle_from_the_leaving_atom": 119}, {"atoms": "Si8–F12", "group": "F", "length_ang": 1.69, "bond_order": 0.52, "charge": -0.61, "hydrogen_bonds_accepted": 1, "angle_from_the_leaving_atom": 85}], "other_changing_bonds": [{"atoms": "O9–H24", "length_ang": 1.17, "bond_order": 0.45}, {"atoms": "O14–H24", "length_ang": 1.247, "bond_order": 0.38}]}, {"point": "intermediate 2", "what": "an adduct", "molecules": "Si₄H₅O₇F + H₃O⁺ + 3 H₂O", "free_energy_at_25_C_kJ_per_mol": {"ωB97M-V": 25.4, "PBE0-D3(BJ)": 29.3, "r²SCAN-D4": 27.7, "LC-ωPBE-D3(BJ)": 29.2, "ωB97M-V in C-PCM": 34.6}, "energy_without_thermal_terms_by_ωB97M-V_kJ_per_mol": -52.2, "centre": "Si8", "centre's_charge": 1.94, "centre's_neighbours": [{"atoms": "Si8–O9", "group": "OH₂, which leaves", "length_ang": 1.877, "bond_order": 0.43, "charge": -0.69, "hydrogen_bonds_accepted": 0}, {"atoms": "Si8–O7", "group": "O(Si)", "length_ang": 1.676, "bond_order": 0.66, "charge": -1.02, "hydrogen_bonds_accepted": 0, "angle_from_the_leaving_atom": 86}, {"atoms": "Si8–O10", "group": "O(Si)", "length_ang": 1.701, "bond_order": 0.61, "charge": -1.0, "hydrogen_bonds_accepted": 1, "angle_from_the_leaving_atom": 90}, {"atoms": "Si8–O11", "group": "O(Si)", "length_ang": 1.729, "bond_order": 0.6, "charge": -1.02, "hydrogen_bonds_accepted": 0, "angle_from_the_leaving_atom": 173}, {"atoms": "Si8–F12", "group": "F", "length_ang": 1.621, "bond_order": 0.63, "charge": -0.58, "hydrogen_bonds_accepted": 0, "angle_from_the_leaving_atom": 83}]}, {"point": "saddle 3", "what": "Between the two ends of its descents, Si8–O9 breaks.", "unstable_mode_per_cm": "97i", "that_mode_mostly_changes": ["Si8–O9"], "free_energy_at_25_C_kJ_per_mol": {"ωB97M-V": 33.4, "PBE0-D3(BJ)": 39.6, "r²SCAN-D4": 38.0, "LC-ωPBE-D3(BJ)": 41.4, "ωB97M-V in C-PCM": 30.9}, "energy_without_thermal_terms_by_ωB97M-V_kJ_per_mol": -38.7, "centre": "Si8", "centre's_charge": 1.96, "centre's_neighbours": [{"atoms": "Si8–O9", "group": "OH₂, which leaves", "length_ang": 2.369, "bond_order": 0.18, "charge": -0.7, "hydrogen_bonds_accepted": 1}, {"atoms": "Si8–O7", "group": "O(Si)", "length_ang": 1.65, "bond_order": 0.69, "charge": -1.01, "hydrogen_bonds_accepted": 0, "angle_from_the_leaving_atom": 80}, {"atoms": "Si8–O10", "group": "O(Si)", "length_ang": 1.68, "bond_order": 0.66, "charge": -1.02, "hydrogen_bonds_accepted": 0, "angle_from_the_leaving_atom": 177}, {"atoms": "Si8–O11", "group": "O(Si)", "length_ang": 1.647, "bond_order": 0.69, "charge": -1.01, "hydrogen_bonds_accepted": 0, "angle_from_the_leaving_atom": 81}, {"atoms": "Si8–F12", "group": "F", "length_ang": 1.586, "bond_order": 0.68, "charge": -0.55, "hydrogen_bonds_accepted": 0, "angle_from_the_leaving_atom": 77}]}, {"point": "the products' complex", "molecules": "Si₄H₃O₆F + H₃O⁺ + 4 H₂O", "free_energy_at_25_C_kJ_per_mol": {"ωB97M-V": 24.1, "PBE0-D3(BJ)": 23.3, "r²SCAN-D4": 26.7, "LC-ωPBE-D3(BJ)": 29.0, "ωB97M-V in C-PCM": 21.8}, "energy_without_thermal_terms_by_ωB97M-V_kJ_per_mol": -42.7, "centre": "Si8", "centre's_charge": 2.01, "centre's_neighbours": [{"atoms": "Si8–O9", "group": "OH₂, which leaves", "length_ang": 3.883, "bond_order": 0, "charge": -0.74, "hydrogen_bonds_accepted": 1}, {"atoms": "Si8–O7", "group": "O(Si)", "length_ang": 1.642, "bond_order": 0.71, "charge": -1.0, "hydrogen_bonds_accepted": 1}, {"atoms": "Si8–O10", "group": "O(Si)", "length_ang": 1.633, "bond_order": 0.73, "charge": -1.01, "hydrogen_bonds_accepted": 0}, {"atoms": "Si8–O11", "group": "O(Si)", "length_ang": 1.644, "bond_order": 0.7, "charge": -1.0, "hydrogen_bonds_accepted": 1}, {"atoms": "Si8–F12", "group": "F", "length_ang": 1.57, "bond_order": 0.7, "charge": -0.53, "hydrogen_bonds_accepted": 0}]}], "barrier": {"at_25_C_kJ_per_mol": {"ωB97M-V": 50.2, "PBE0-D3(BJ)": 51.8, "r²SCAN-D4": 46.1, "LC-ωPBE-D3(BJ)": 52.2, "ωB97M-V in C-PCM": 67.0}, "range_over_the_methods_kJ_per_mol": 20.9, "that_range_as_percent_of_ωB97M-V's_barrier": 42, "by_ωB97M-V_it_runs": "from the separate reactants to saddle 1", "its_parts_by_ωB97M-V_kJ_per_mol": {"energy_in_a_vacuum": 10.0, "the_continuum": -30.1, "zero_point_energy": 12.4, "thermal_enthalpy": -1.7, "minus_T_times_entropy": 59.6}, "the_same_rise_by_the_structures'_B3LYP-D4_kJ_per_mol": 43.8}, "rates": [{"celsius": 25, "barrier_by_ωB97M-V_kJ_per_mol": 50.2, "log10_of_the_rate_per_second_with_1_mol_per_L_of_etchant_with_its_parts_together": {"ωB97M-V": 4.0, "PBE0-D3(BJ)": 3.7, "r²SCAN-D4": 4.7, "LC-ωPBE-D3(BJ)": 3.6, "ωB97M-V in C-PCM": 1.1}}, {"celsius": 80, "barrier_by_ωB97M-V_kJ_per_mol": 61.6, "log10_of_the_rate_per_second_with_1_mol_per_L_of_etchant_with_its_parts_together": {"ωB97M-V": 3.8, "PBE0-D3(BJ)": 3.5, "r²SCAN-D4": 4.4, "LC-ωPBE-D3(BJ)": 3.5, "ωB97M-V in C-PCM": 1.3}}], "net_reaction": {"about": "That bond's reaction with the neutral reagent, between separate molecules in the continuum with no explicit water, each at 1 mol/L but for water, which is pure. Against eight measured equilibria, ωB97M-V's net reactions are 28 kJ/mol (109%) too favourable for the four in which HF replaces a borate's OH, and 6 (47%) off on average for the rest. Against the NBS tables (Wagman et al., J. Phys. Chem. Ref. Data 11, Suppl. 2, 1982), ωB97M-V in SMD hydrates a lone HF 14 kJ/mol (43%) too weakly, and a water 4 kJ/mol (16%) too strongly, which by itself makes the side with HF too high.", "smiles": "F + O[Si]12O[SiH]3O[SiH](O[SiH](O3)O1)O2 >> F[Si]12O[SiH]3O[SiH](O[SiH](O3)O1)O2 + O", "free_energy_at_25_C_kJ_per_mol": {"ωB97M-V": -17.4, "PBE0-D3(BJ)": -16.5, "r²SCAN-D4": -19.9, "LC-ωPBE-D3(BJ)": -15.6, "CCSD(T)": -19.1, "ωB97M-V in C-PCM": -15.6}, "energy_without_thermal_terms_by_ωB97M-V_kJ_per_mol": -26.4}, "other_saddles_or_held_points": {"about": "These are the structures' own B3LYP-D4 energies, with no thermal terms, above the reactants' complex. None is on the paths above.", "list": [{"between": ["an adduct", "an adduct"], "is_a_saddle": true, "energy_kJ_per_mol": 12.8, "changing_bonds_ang": ["O–H 1.15", "O–H 1.27"]}, {"between": ["an adduct", "an adduct"], "is_a_saddle": true, "energy_kJ_per_mol": 28.7, "changing_bonds_ang": ["O–H 1.23", "O–H 1.18"]}, {"between": ["the products' complex", "an adduct"], "is_a_saddle": true, "energy_kJ_per_mol": 30.5, "changing_bonds_ang": ["Si–O 2.88"]}, {"between": ["intermediate 2", "an adduct"], "is_a_saddle": true, "energy_kJ_per_mol": 32.2, "changing_bonds_ang": ["Si–O 2.98", "O–H 1.42", "O–H 1.07"]}, {"between": ["the products' complex", "an adduct"], "is_a_saddle": true, "energy_kJ_per_mol": 37.7, "changing_bonds_ang": ["Si–O 2.42", "O–H 1.49", "O–H 1.04"]}, {"between": ["intermediate 2", "an adduct"], "is_a_saddle": true, "energy_kJ_per_mol": 42.3, "changing_bonds_ang": ["Si–O 2.51", "O–H 1.07", "O–H 1.41"]}, {"between": ["the products' complex", "an adduct"], "is_a_saddle": true, "energy_kJ_per_mol": 44.5, "changing_bonds_ang": ["O–H 1.43", "Si–O 2.46", "O–H 1.06"]}, {"between": ["the reactants' complex", "intermediate 2"], "is_a_saddle": true, "energy_kJ_per_mol": 54.5, "changing_bonds_ang": ["Si–F 2.19", "F–H 1.26", "O–H 1.11"]}]}, "starts_in_the_search": 9631, "series": ["Si–OH on a siloxane cage, in which what changes is the cage", "Si–OH at a corner of the cage Si₄O₆, whose other corners bear H with each etchant"], "structures_ang": {"the separate cluster": ["O -0.024 -1.476 2.688", "Si -0.026 -0.721 1.277", "O 0.973 0.590 1.333", "Si 1.116 1.520 -0.035", "O 1.568 0.453 -1.224", "Si 0.613 -0.879 -1.489", "O -0.903 -0.265 -1.765", "Si -1.562 0.739 -0.619", "O -0.441 1.946 -0.420", "O -1.494 -0.132 0.792", "O 0.506 -1.619 -0.007", "H -0.549 -2.275 2.850", "H 2.018 2.651 0.117", "H 1.099 -1.751 -2.548", "H -2.894 1.219 -0.951"], "the reactants' complex": ["O 1.206 -0.495 -3.542", "Si -0.152 -1.445 -3.648", "O -1.420 -0.380 -3.539", "Si -1.483 0.643 -2.238", "O -0.023 1.430 -2.240", "Si 1.364 0.525 -2.248", "O 1.215 -0.467 -0.911", "Si -0.140 -1.440 -0.800", "O -0.169 -2.375 0.482", "O -0.183 -2.279 -2.214", "O -1.402 -0.363 -0.912", "F 0.832 -1.471 2.651", "O 2.363 0.074 1.545", "O -0.718 0.452 3.065", "O -2.706 0.257 1.505", "O 1.000 2.244 2.079", "H -0.189 -2.295 -4.827", "H -2.636 1.529 -2.226", "H 2.589 1.308 -2.245", "H 0.199 -2.079 1.371", "H -0.134 -0.381 2.952", "H 2.154 -0.103 0.593", "H 1.784 -0.624 2.079", "H 1.944 0.976 1.745", "H -1.542 0.358 2.436", "H -0.162 1.216 2.733", "H -3.321 -0.447 1.765", "H -2.356 -0.006 0.628", "H 0.714 2.727 1.285", "H 1.372 2.913 2.678"], "saddle 1": ["O -0.660 -1.937 2.662", "Si 0.028 -0.626 1.926", "O -1.267 0.288 1.386", "Si -2.403 -0.467 0.415", "O -2.884 -1.791 1.279", "Si -1.687 -2.860 1.731", "O -0.856 -3.189 0.361", "Si -0.175 -1.965 -0.605", "O 0.473 -2.922 -1.744", "O 0.739 -1.190 0.555", "O -1.540 -1.042 -0.863", "F 0.742 -0.448 -1.912", "O -0.309 2.643 0.215", "O 2.944 0.524 -0.903", "O 2.281 2.344 0.572", "O -0.388 1.661 -2.179", "H 0.925 0.131 2.788", "H -3.494 0.421 0.039", "H -2.202 -4.026 2.435", "H 0.931 -2.456 -2.460", "H 2.586 1.501 -0.109", "H -1.308 1.527 -2.469", "H -0.702 3.512 0.399", "H -0.777 1.989 0.781", "H 2.129 0.114 -1.305", "H 3.472 0.869 -1.641", "H 2.451 2.083 1.495", "H 1.288 2.501 0.481", "H -0.412 2.106 -1.262", "H 0.077 0.706 -2.069"], "intermediate 1": ["O 3.616 1.719 1.388", "Si 3.446 1.588 -0.256", "O 2.246 2.679 -0.638", "Si 0.789 2.582 0.146", "O 1.163 2.613 1.756", "Si 2.224 1.424 2.258", "O 1.623 0.037 1.674", "Si 1.250 -0.317 -0.024", "O 0.691 -1.831 0.468", "O 2.796 0.113 -0.551", "O 0.220 1.057 -0.171", "F 0.834 -0.803 -1.611", "O -1.629 -1.357 -2.477", "O -3.106 -1.064 1.069", "O -1.576 -2.759 -0.265", "O -2.257 0.543 -0.825", "H 4.686 1.841 -0.979", "H -0.154 3.620 -0.251", "H 2.450 1.462 3.699", "H -0.634 -2.447 0.020", "H -4.064 -1.218 1.128", "H 0.788 -1.966 1.424", "H -0.662 -1.187 -2.492", "H -1.918 -1.540 -3.386", "H -2.813 -0.859 1.974", "H -2.641 0.018 -0.050", "H -2.215 -2.231 0.309", "H -1.699 -2.394 -1.198", "H -2.143 -0.129 -1.579", "H -1.313 0.806 -0.561"], "saddle 2": ["O -2.860 -1.389 -2.742", "Si -2.546 -2.006 -1.227", "O -1.142 -2.888 -1.417", "Si 0.177 -2.027 -1.921", "O -0.299 -1.295 -3.329", "Si -1.689 -0.376 -3.337", "O -1.441 0.776 -2.195", "Si -0.839 0.408 -0.663", "O -1.174 1.065 0.902", "O -2.125 -0.730 -0.313", "O 0.365 -0.791 -0.831", "F 0.285 1.663 -0.781", "O 2.290 -0.567 0.986", "O 0.393 2.105 2.416", "O 2.497 2.012 0.764", "O 1.083 -0.626 3.217", "H -3.645 -2.814 -0.710", "H 1.381 -2.836 -2.063", "H -2.008 0.158 -4.654", "H -1.845 0.577 1.410", "H 3.299 2.548 0.662", "H 2.528 0.416 0.904", "H 1.605 -0.732 0.270", "H -0.430 1.624 1.612", "H 1.254 2.233 1.932", "H 0.110 2.972 2.753", "H 1.953 2.141 -0.038", "H 0.325 -1.233 3.237", "H 0.698 0.271 3.258", "H 1.797 -0.658 1.898"], "intermediate 2": ["O 0.263 -2.057 -1.572", "Si -0.325 -0.607 -2.123", "O 0.656 -0.192 -3.385", "Si 2.287 -0.112 -3.039", "O 2.677 -1.653 -2.539", "Si 1.879 -2.182 -1.188", "O 2.115 -1.036 -0.030", "Si 1.563 0.534 -0.221", "O 0.814 0.356 1.491", "O 0.008 0.478 -0.908", "O 2.395 0.821 -1.710", "F 2.152 1.916 0.390", "O -0.898 -1.666 1.720", "O -1.986 1.750 0.338", "O -0.501 2.545 2.357", "O -3.181 -0.197 1.349", "H -1.741 -0.644 -2.459", "H 3.079 0.328 -4.181", "H 2.264 -3.523 -0.772", "H 0.383 1.160 1.889", "H -0.035 3.396 2.297", "H -0.786 -2.322 1.011", "H -0.825 -2.170 2.547", "H -1.265 1.323 -0.209", "H -1.504 2.174 1.115", "H -2.546 0.945 0.741", "H -0.907 2.527 3.240", "H 0.190 -0.421 1.608", "H -3.791 -0.643 0.740", "H -2.436 -0.830 1.502"], "saddle 3": ["O 3.259 0.663 0.874", "Si 3.628 -0.952 0.713", "O 2.554 -1.721 1.725", "Si 0.941 -1.485 1.440", "O 0.750 0.173 1.488", "Si 1.713 1.122 0.511", "O 1.430 0.558 -1.019", "Si 1.560 -1.062 -1.302", "O -0.641 -0.699 -2.102", "O 3.141 -1.346 -0.809", "O 0.719 -1.885 -0.149", "F 1.628 -1.630 -2.782", "O -1.531 1.898 -1.682", "O -2.388 -1.519 -0.106", "O -1.542 1.351 2.609", "O -2.792 0.935 0.417", "H 5.021 -1.260 1.004", "H 0.062 -2.193 2.357", "H 1.456 2.545 0.665", "H -0.904 0.251 -2.053", "H -1.405 2.284 2.839", "H -0.848 2.572 -1.530", "H -2.312 1.393 -0.342", "H -0.804 -0.974 -3.018", "H -3.166 -1.966 -0.473", "H -1.759 -1.413 -0.859", "H -0.655 0.999 2.389", "H -2.303 1.156 1.297", "H -2.683 -0.081 0.242", "H -2.128 2.284 -2.345"], "the products' complex": ["O 3.178 0.926 1.484", "Si 3.615 -0.645 1.180", "O 2.482 -1.554 1.981", "Si 0.878 -1.290 1.692", "O 0.660 0.339 1.953", "Si 1.638 1.420 1.148", "O 1.413 1.029 -0.463", "Si 1.710 -0.526 -0.898", "O -1.131 1.980 -1.751", "O 3.238 -0.863 -0.431", "O 0.718 -1.450 0.034", "F 1.481 -0.772 -2.431", "O -1.520 -0.149 -3.394", "O -1.980 -1.599 -1.004", "O -2.030 1.239 2.329", "O -2.648 0.766 -0.119", "H 4.993 -0.966 1.512", "H -0.033 -2.138 2.443", "H 1.357 2.813 1.452", "H -0.222 1.920 -1.407", "H -2.552 0.737 2.975", "H -1.686 -0.781 -2.661", "H -2.023 1.334 -0.726", "H -1.182 1.280 -2.455", "H -1.108 -1.838 -0.638", "H -2.546 -2.380 -0.897", "H -1.110 0.927 2.433", "H -2.408 0.926 0.865", "H -2.449 -0.196 -0.361", "H -0.733 -0.490 -3.846"]}, "run_times": ["search by a learned potential (OrbMol-v2) plus a model of solvation (30 atoms): 987 s on 32 vCPUs (AMD EPYC).", "convergence of saddles, with the descents to their ends, by B3LYP-D4 in C-PCM water, in PySCF, 11 runs (30 atoms): 754 to 1,812 s each on 16 vCPUs (AMD EPYC, Intel Xeon).", "relaxation of the lowest candidates by B3LYP-D4 in C-PCM water, in PySCF, 4 runs (30 atoms): 568 to 1,974 s each on 16 vCPUs (AMD EPYC, Intel Xeon).", "vibrations by B3LYP-D4 in C-PCM water, in PySCF, 7 runs (30 atoms): 973 to 1,299 s each on 32 vCPUs (AMD EPYC, Intel Xeon).", "def2-TZVPD single points in PySCF, in four functionals in SMD water, and in ωB97M-V also in C-PCM and a vacuum, 12 runs (30 atoms): 932 to 1,792 s each on 8 vCPUs (AMD EPYC, Intel Xeon).", "search by a learned potential (OrbMol-v2) plus a model of solvation, 3 runs (14 to 15 atoms): 17 to 392 s each on 16 vCPUs (AMD EPYC, Intel Xeon).", "relaxation of the lowest candidates by B3LYP-D4 in C-PCM water, in PySCF, 2 runs (14 to 15 atoms): 42 to 135 s each on 8 vCPUs (AMD EPYC).", "vibrations by B3LYP-D4 in C-PCM water, in PySCF, 2 runs (14 to 15 atoms): 225 to 245 s each on 16 vCPUs (AMD EPYC).", "relaxation of the lowest candidates by B3LYP-D4 in C-PCM water, in PySCF, 3 runs (2 to 15 atoms): 12 to 165 s each on 4 vCPUs (AMD EPYC, Intel Xeon).", "vibrations by B3LYP-D4 in C-PCM water, in PySCF, 3 runs (2 to 15 atoms): 7 to 311 s each on 4 vCPUs (AMD EPYC).", "search by a learned potential (OrbMol-v2) plus a model of solvation, 2 runs (2 to 3 atoms): 10 to 11 s each on 4 vCPUs (AMD EPYC).", "def2-TZVPD single points in PySCF, in four functionals in SMD water, and in ωB97M-V also in C-PCM and a vacuum, 5 runs (2 to 15 atoms): 11 to 479 s each on 4 vCPUs (AMD EPYC)."]}